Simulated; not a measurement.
{"material": "amorphous Sc₀.₉Ca₀.₁O₁.₄₅ on GaN", "family": "amorphous insulators on GaN and silicon carbide", "design": {"channel": "GaN", "host": "Sc", "guest": "Ca", "share": 0.1, "nitrogen": 0}, "what": "one periodic stack of amorphous Sc₀.₉Ca₀.₁O₁.₄₅ and GaN(0001), with two interfaces", "formula": "Ca5Ga120Sc42H18N120O77", "method": "Quenched from the melt with the learned potential PET-MAD, and partly relaxed in r²SCAN with the channel's inner planes held. The barriers use this stack's line-up, HSE06 edges for the channel, and dielectric-dependent PBE0 edges for the vibrating glass. The channel is two mirrored halves, whose backs are capped with hydrogen and face each other across a gap.", "check_against_measurements": {"summary": "Barriers for holes were compared with 18 photoemission values from three groups, mostly of simple oxides on GaN. A change of insulator within one group's values was 0.63 eV off, against 1.03 eV for predicting no change, but among the metal oxides alone it was hardly better than predicting no change. Barriers for electrons failed the same check (1.6 eV off, no better than no change), and oxynitrides, the interface's own dipole and the other properties are unchecked.", "properties": {"barrier for holes": {"bar": "missed, with an error in a change of 0.63 eV, where 0.5 was allowed and predicting no change gives 1.03", "least_change_taken_as_resolved": "0.65 eV"}}, "failed": {"barrier for electrons": "an error in a change of 1.63 eV, against a bar of 0.50 and 1.60 for predicting no change"}}, "known_limit": "Against 12 measured cases on GaN and SiC, ten of this method's conduction edges were within about 0.8 eV, as often high as low. MgO's was about 3 eV too low, and that of an oxide of Al and Ti 1.5 eV too high. So a change in the barrier for electrons between insulators was no better than predicting none.", "caveats": ["By our own rule, a cell is partly crystallised if its cations' strongest Bragg peak is over half a perfect crystal's. Glassy ones have 0.15 to 0.4 of it, and some lie between.", "The hybrid's gaps of these glasses can miss those of real films by about 2 eV either way. Silica's is 9.9 eV against a measured 8.9 (Afanas'ev and Stesmans, 2000), and MgO's barriers on GaN are 2.3 eV for holes and 0.1 for electrons, against a measured 1.2 and 2.8 (Supardan and colleagues, 2019)."], "quench_ps": 13.8, "partly_crystallised": false, "strongest_bragg_peak_of_the_cations": 0.351, "barriers_ev": {"electrons": 2.136, "holes": 0.782}, "r2scan_gap_at_one_k_point_ev": 2.131, "largest_force_left_ev_angstrom": 0.111, "structure_from_learned_potential": {"lattice_angstrom": [[9.567, 5.524, 0.0], [-9.567, 5.524, 0.0], [0.0, 0.0, 46.959]], "sites_fractional": [["Ga", 0.0014, 0.5036, 0.5965], ["Ga", 0.171, 0.8387, 0.5994], ["Ga", 0.9998, 0.0073, 0.5999], ["Ga", 0.1647, 0.3359, 0.5985], ["Ga", 0.3331, 0.6711, 0.597], ["Ga", 0.33, 0.1667, 0.5963], ["Ga", 0.4972, 0.5023, 0.5952], ["Ga", 0.6672, 0.8391, 0.5982], ["Ga", 0.4991, 0.0022, 0.5988], ["Ga", 0.6652, 0.3346, 0.5949], ["Ga", 0.8339, 0.6694, 0.5892], ["Ga", 0.8331, 0.1715, 0.5986], ["N", 0.1666, 0.672, 0.5839], ["N", 0.3343, 0.0024, 0.5835], ["N", 0.1639, 0.1693, 0.5839], ["N", 0.3302, 0.5023, 0.5835], ["N", 0.5006, 0.836, 0.5837], ["N", 0.4981, 0.3354, 0.5829], ["N", 0.6668, 0.6709, 0.5833], ["N", 0.8339, 0.0042, 0.5847], ["N", 0.6658, 0.1675, 0.5838], ["N", 0.8339, 0.5024, 0.5825], ["N", 0.002, 0.8392, 0.5852], ["N", 0.9983, 0.3353, 0.5835], ["Ga", 0.167, 0.6677, 0.5423], ["Ga", 0.3342, 0.0002, 0.5424], ["Ga", 0.1662, 0.1674, 0.5425], ["Ga", 0.3315, 0.4998, 0.5421], ["Ga", 0.4999, 0.8339, 0.5424], ["Ga", 0.4992, 0.333, 0.5416], ["Ga", 0.6648, 0.6675, 0.5411], ["Ga", 0.8338, 0.0008, 0.5429], ["Ga", 0.6665, 0.1653, 0.5423], ["Ga", 0.8337, 0.4986, 0.5407], ["Ga", 0.0034, 0.837, 0.542], ["Ga", 0.9996, 0.3326, 0.5423], ["N", 0.0, 0.5, 0.5286], ["N", 0.1667, 0.8333, 0.5286], ["N", 0.0, 0.0, 0.5286], ["N", 0.1667, 0.3333, 0.5286], ["N", 0.3333, 0.6667, 0.5286], ["N", 0.3333, 0.1667, 0.5286], ["N", 0.5, 0.5, 0.5286], ["N", 0.6667, 0.8333, 0.5286], ["N", 0.5, 0.0, 0.5286], ["N", 0.6667, 0.3333, 0.5286], ["N", 0.8333, 0.6667, 0.5286], ["N", 0.8333, 0.1667, 0.5286], ["Ga", 0.0, 0.5, 0.4869], ["Ga", 0.1667, 0.8333, 0.4869], ["Ga", 0.0, 0.0, 0.4869], ["Ga", 0.1667, 0.3333, 0.4869], ["Ga", 0.3333, 0.6667, 0.4869], ["Ga", 0.3333, 0.1667, 0.4869], ["Ga", 0.5, 0.5, 0.4869], ["Ga", 0.6667, 0.8333, 0.4869], ["Ga", 0.5, 0.0, 0.4869], ["Ga", 0.6667, 0.3333, 0.4869], ["Ga", 0.8333, 0.6667, 0.4869], ["Ga", 0.8333, 0.1667, 0.4869], ["N", 0.1667, 0.6667, 0.4732], ["N", 0.3333, 1.0, 0.4732], ["N", 0.1667, 0.1667, 0.4732], ["N", 0.3333, 0.5, 0.4732], ["N", 0.5, 0.8333, 0.4732], ["N", 0.5, 0.3333, 0.4732], ["N", 0.6667, 0.6667, 0.4732], ["N", 0.8333, 1.0, 0.4732], ["N", 0.6667, 0.1667, 0.4732], ["N", 0.8333, 0.5, 0.4732], ["N", 0.0, 0.8333, 0.4732], ["N", 1.0, 0.3333, 0.4732], ["Ga", 0.1667, 0.6667, 0.4316], ["Ga", 0.3333, 1.0, 0.4316], ["Ga", 0.1667, 0.1667, 0.4316], ["Ga", 0.3333, 0.5, 0.4316], ["Ga", 0.5, 0.8333, 0.4316], ["Ga", 0.5, 0.3333, 0.4316], ["Ga", 0.6667, 0.6667, 0.4316], ["Ga", 0.8333, 1.0, 0.4316], ["Ga", 0.6667, 0.1667, 0.4316], ["Ga", 0.8333, 0.5, 0.4316], ["Ga", 0.0, 0.8333, 0.4316], ["Ga", 1.0, 0.3333, 0.4316], ["N", 0.0, 0.5, 0.4179], ["N", 0.1667, 0.8333, 0.4179], ["N", 0.0, 0.0, 0.4179], ["N", 0.1667, 0.3333, 0.4179], ["N", 0.3333, 0.6667, 0.4179], ["N", 0.3333, 0.1667, 0.4179], ["N", 0.5, 0.5, 0.4179], ["N", 0.6667, 0.8333, 0.4179], ["N", 0.5, 0.0, 0.4179], ["N", 0.6667, 0.3333, 0.4179], ["N", 0.8333, 0.6667, 0.4179], ["N", 0.8333, 0.1667, 0.4179], ["Ga", 0.0, 0.5, 0.3763], ["Ga", 0.1667, 0.8333, 0.3763], ["Ga", 0.0, 0.0, 0.3763], ["Ga", 0.1667, 0.3333, 0.3763], ["Ga", 0.3333, 0.6667, 0.3763], ["Ga", 0.3333, 0.1667, 0.3763], ["Ga", 0.5, 0.5, 0.3763], ["Ga", 0.6667, 0.8333, 0.3763], ["Ga", 0.5, 0.0, 0.3763], ["Ga", 0.6667, 0.3333, 0.3763], ["Ga", 0.8333, 0.6667, 0.3763], ["Ga", 0.8333, 0.1667, 0.3763], ["N", 0.1667, 0.6667, 0.3626], ["N", 0.3333, 1.0, 0.3626], ["N", 0.1667, 0.1667, 0.3626], ["N", 0.3333, 0.5, 0.3626], ["N", 0.5, 0.8333, 0.3626], ["N", 0.5, 0.3333, 0.3626], ["N", 0.6667, 0.6667, 0.3626], ["N", 0.8333, 1.0, 0.3626], ["N", 0.6667, 0.1667, 0.3626], ["N", 0.8333, 0.5, 0.3626], ["N", 0.0, 0.8333, 0.3626], ["N", 1.0, 0.3333, 0.3626], ["H", 0.3333, 1.0, 0.3409], ["H", 0.1667, 0.1667, 0.3409], ["H", 0.3333, 0.5, 0.3409], ["H", 0.5, 0.8333, 0.3409], ["H", 0.6667, 0.6667, 0.3409], ["H", 0.6667, 0.1667, 0.3409], ["H", 0.8333, 0.5, 0.3409], ["H", 0.0, 0.8333, 0.3409], ["H", 1.0, 0.3333, 0.3409], ["Ga", 0.0035, 0.5066, 0.9982], ["Ga", 0.1693, 0.8367, 0.0006], ["Ga", 0.9989, 0.9991, 0.9974], ["Ga", 0.1678, 0.3306, 0.9987], ["Ga", 0.3358, 0.6697, 0.0002], ["Ga", 0.3375, 0.1746, 0.0001], ["Ga", 0.5036, 0.502, 0.0084], ["Ga", 0.6698, 0.8379, 0.9987], ["Ga", 0.5059, 0.0019, 0.9993], ["Ga", 0.6722, 0.3315, 0.9998], ["Ga", 0.8353, 0.6674, 0.0007], ["Ga", 0.8393, 0.1689, 0.9979], ["N", 0.1698, 0.6692, 0.0138], ["N", 0.3391, 0.0065, 0.013], ["N", 0.1655, 0.1651, 0.0129], ["N", 0.3334, 0.4985, 0.0137], ["N", 0.5024, 0.834, 0.0135], ["N", 0.5076, 0.3366, 0.0147], ["N", 0.6694, 0.6708, 0.0142], ["N", 0.8354, 0.0017, 0.0131], ["N", 0.6726, 0.1672, 0.0137], ["N", 0.8364, 0.5011, 0.0134], ["N", 0.0002, 0.8354, 0.0135], ["N", 0.0047, 0.3386, 0.0121], ["Ga", 0.1664, 0.6667, 0.0552], ["Ga", 0.3345, 0.0006, 0.0548], ["Ga", 0.1656, 0.1658, 0.0547], ["Ga", 0.3309, 0.4995, 0.056], ["Ga", 0.5007, 0.8338, 0.055], ["Ga", 0.5011, 0.3315, 0.0564], ["Ga", 0.6692, 0.6697, 0.0563], ["Ga", 0.8341, 0.0008, 0.0545], ["Ga", 0.6679, 0.1662, 0.055], ["Ga", 0.8342, 0.4999, 0.055], ["Ga", 0.0004, 0.8346, 0.055], ["Ga", 1.0, 0.334, 0.0543], ["N", 0.0, 0.5, 0.0689], ["N", 0.1667, 0.8333, 0.0689], ["N", 0.0, 0.0, 0.0689], ["N", 0.1667, 0.3333, 0.0689], ["N", 0.3333, 0.6667, 0.0689], ["N", 0.3333, 0.1667, 0.0689], ["N", 0.5, 0.5, 0.0689], ["N", 0.6667, 0.8333, 0.0689], ["N", 0.5, 0.0, 0.0689], ["N", 0.6667, 0.3333, 0.0689], ["N", 0.8333, 0.6667, 0.0689], ["N", 0.8333, 0.1667, 0.0689], ["Ga", 0.0, 0.5, 0.1106], ["Ga", 0.1667, 0.8333, 0.1106], ["Ga", 0.0, 0.0, 0.1106], ["Ga", 0.1667, 0.3333, 0.1106], ["Ga", 0.3333, 0.6667, 0.1106], ["Ga", 0.3333, 0.1667, 0.1106], ["Ga", 0.5, 0.5, 0.1106], ["Ga", 0.6667, 0.8333, 0.1106], ["Ga", 0.5, 0.0, 0.1106], ["Ga", 0.6667, 0.3333, 0.1106], ["Ga", 0.8333, 0.6667, 0.1106], ["Ga", 0.8333, 0.1667, 0.1106], ["N", 0.1667, 0.6667, 0.1242], ["N", 0.3333, 1.0, 0.1242], ["N", 0.1667, 0.1667, 0.1242], ["N", 0.3333, 0.5, 0.1242], ["N", 0.5, 0.8333, 0.1242], ["N", 0.5, 0.3333, 0.1242], ["N", 0.6667, 0.6667, 0.1242], ["N", 0.8333, 1.0, 0.1242], ["N", 0.6667, 0.1667, 0.1242], ["N", 0.8333, 0.5, 0.1242], ["N", 0.0, 0.8333, 0.1242], ["N", 1.0, 0.3333, 0.1242], ["Ga", 0.1667, 0.6667, 0.1659], ["Ga", 0.3333, 1.0, 0.1659], ["Ga", 0.1667, 0.1667, 0.1659], ["Ga", 0.3333, 0.5, 0.1659], ["Ga", 0.5, 0.8333, 0.1659], ["Ga", 0.5, 0.3333, 0.1659], ["Ga", 0.6667, 0.6667, 0.1659], ["Ga", 0.8333, 1.0, 0.1659], ["Ga", 0.6667, 0.1667, 0.1659], ["Ga", 0.8333, 0.5, 0.1659], ["Ga", 0.0, 0.8333, 0.1659], ["Ga", 1.0, 0.3333, 0.1659], ["N", 0.0, 0.5, 0.1796], ["N", 0.1667, 0.8333, 0.1796], ["N", 0.0, 0.0, 0.1796], ["N", 0.1667, 0.3333, 0.1796], ["N", 0.3333, 0.6667, 0.1796], ["N", 0.3333, 0.1667, 0.1796], ["N", 0.5, 0.5, 0.1796], ["N", 0.6667, 0.8333, 0.1796], ["N", 0.5, 0.0, 0.1796], ["N", 0.6667, 0.3333, 0.1796], ["N", 0.8333, 0.6667, 0.1796], ["N", 0.8333, 0.1667, 0.1796], ["Ga", 0.0, 0.5, 0.2212], ["Ga", 0.1667, 0.8333, 0.2212], ["Ga", 0.0, 0.0, 0.2212], ["Ga", 0.1667, 0.3333, 0.2212], ["Ga", 0.3333, 0.6667, 0.2212], ["Ga", 0.3333, 0.1667, 0.2212], ["Ga", 0.5, 0.5, 0.2212], ["Ga", 0.6667, 0.8333, 0.2212], ["Ga", 0.5, 0.0, 0.2212], ["Ga", 0.6667, 0.3333, 0.2212], ["Ga", 0.8333, 0.6667, 0.2212], ["Ga", 0.8333, 0.1667, 0.2212], ["N", 0.1667, 0.6667, 0.2349], ["N", 0.3333, 1.0, 0.2349], ["N", 0.1667, 0.1667, 0.2349], ["N", 0.3333, 0.5, 0.2349], ["N", 0.5, 0.8333, 0.2349], ["N", 0.5, 0.3333, 0.2349], ["N", 0.6667, 0.6667, 0.2349], ["N", 0.8333, 1.0, 0.2349], ["N", 0.6667, 0.1667, 0.2349], ["N", 0.8333, 0.5, 0.2349], ["N", 0.0, 0.8333, 0.2349], ["N", 1.0, 0.3333, 0.2349], ["H", 0.3333, 1.0, 0.2566], ["H", 0.1667, 0.1667, 0.2566], ["H", 0.3333, 0.5, 0.2566], ["H", 0.5, 0.8333, 0.2566], ["H", 0.6667, 0.6667, 0.2566], ["H", 0.6667, 0.1667, 0.2566], ["H", 0.8333, 0.5, 0.2566], ["H", 0.0, 0.8333, 0.2566], ["H", 1.0, 0.3333, 0.2566], ["O", 0.5015, 0.9883, 0.6376], ["Sc", 0.4434, 0.6356, 0.8271], ["O", 0.1773, 0.3694, 0.7369], ["Sc", 0.1562, 0.5117, 0.6588], ["O", 0.9302, 0.9646, 0.9014], ["O", 0.0668, 0.3516, 0.9092], ["Sc", 0.1776, 0.0184, 0.6625], ["Sc", 0.9867, 0.1482, 0.9305], ["O", 0.4919, 0.3435, 0.6924], ["Sc", 0.3345, 0.8516, 0.6648], ["Sc", 0.8387, 0.3421, 0.7175], ["O", 0.9909, 0.6402, 0.8419], ["Sc", 0.6767, 0.1526, 0.9369], ["Sc", 0.0197, 0.6918, 0.705], ["O", 0.5464, 0.5095, 0.7995], ["Sc", 0.799, 0.0224, 0.7319], ["O", 0.3042, 0.9025, 0.7975], ["Sc", 0.8304, 0.815, 0.9356], ["Sc", 0.407, 0.3387, 0.7721], ["Sc", 0.2222, 0.5082, 0.8785], ["O", 0.3305, 0.176, 0.6353], ["O", 0.7666, 0.6379, 0.7487], ["O", 0.8212, 0.5041, 0.6905], ["Ca", 0.1242, 0.9986, 0.7306], ["O", 0.517, 0.0449, 0.7483], ["Sc", 0.8568, 0.5613, 0.8723], ["O", 0.2023, 0.1749, 0.9097], ["O", 0.1626, 0.1766, 0.6869], ["O", 0.6647, 0.8299, 0.6373], ["Sc", 0.5888, 0.2871, 0.8833], ["O", 0.9928, 0.5027, 0.6353], ["Sc", 0.1209, 0.0106, 0.8849], ["O", 0.1698, 0.8459, 0.9623], ["Sc", 0.4981, 0.6629, 0.6571], ["O", 0.8293, 0.0307, 0.6886], ["O", 0.6791, 0.1947, 0.6872], ["O", 0.2275, 0.2728, 0.7917], ["O", 0.4975, 0.7525, 0.7918], ["O", 0.9757, 0.9926, 0.9582], ["O", 0.9887, 0.3567, 0.6841], ["O", 0.7899, 0.3525, 0.8531], ["O", 0.5054, 0.834, 0.683], ["O", 0.0553, 0.3792, 0.8546], ["O", 0.0231, 0.5366, 0.9585], ["O", 0.7802, 0.3962, 0.7957], ["Sc", 0.9509, 0.4181, 0.8206], ["Sc", 0.6625, 0.5165, 0.7152], ["Sc", 0.8956, 0.3058, 0.8851], ["O", 0.6616, 0.5009, 0.8604], ["Sc", 0.1545, 0.2768, 0.8313], ["O", 0.8521, 0.1722, 0.9587], ["Sc", 0.3235, 0.0737, 0.8256], ["O", 0.8276, 0.2067, 0.7486], ["Ca", 0.8298, 0.8397, 0.6697], ["O", 0.9957, 0.5149, 0.7331], ["O", 0.1434, 0.3424, 0.6372], ["O", 0.3438, 0.7076, 0.739], ["O", 0.1004, 0.578, 0.798], ["O", 0.0051, 0.0188, 0.6392], ["O", 0.3032, 0.6865, 0.8515], ["O", 0.1751, 0.6691, 0.6863], ["Sc", 0.1881, 0.7391, 0.8254], ["Sc", 0.4996, 0.7384, 0.9335], ["O", 0.49, 0.8506, 0.9021], ["O", 0.0865, 0.7903, 0.7402], ["Sc", 0.07, 0.7145, 0.9317], ["O", 0.6497, 0.831, 0.742], ["O", 0.4916, 0.2346, 0.7915], ["O", 0.6687, 0.3516, 0.6339], ["O", 0.9706, 0.0562, 0.7499], ["Ca", 0.7048, 0.9073, 0.8815], ["O", 0.1899, 0.8926, 0.9063], ["Sc", 0.6541, 0.2263, 0.7699], ["O", 0.3406, 0.2069, 0.7369], ["Sc", 0.497, 0.338, 0.6511], ["O", 0.3636, 0.2233, 0.9624], ["O", 0.3377, 0.6506, 0.9613], ["O", 0.8175, 0.6564, 0.9616], ["Sc", 0.6228, 0.3889, 0.8216], ["O", 0.6527, 0.718, 0.9103], ["O", 0.6696, 0.8207, 0.9598], ["Sc", 0.8238, 0.3638, 0.6583], ["O", 0.5214, 0.0072, 0.9604], ["O", 0.487, 0.5159, 0.7402], ["O", 0.4994, 0.5062, 0.6345], ["O", 0.4835, 0.2235, 0.8467], ["O", 0.3244, 0.5285, 0.6895], ["Sc", 0.3353, 0.3306, 0.9324], ["O", 0.177, 0.6394, 0.9063], ["Sc", 0.1821, 0.5435, 0.7227], ["Sc", 0.6616, 0.0254, 0.6645], ["Sc", 0.3162, 0.8318, 0.8855], ["O", 0.5246, 0.1288, 0.9078], ["O", 0.1926, 0.8661, 0.6378], ["O", 0.9886, 0.2635, 0.806], ["Sc", 0.4818, 0.1575, 0.7147], ["O", 0.3291, 0.6691, 0.6367], ["O", 0.0257, 0.8639, 0.6876], ["O", 0.8258, 0.1772, 0.6383], ["Sc", 0.5398, 0.5611, 0.8833], ["O", 0.3643, 0.5254, 0.9117], ["O", 0.7921, 0.3926, 0.9057], ["O", 0.6269, 0.6567, 0.689], ["O", 0.3357, 0.0121, 0.6879], ["O", 0.2639, 0.9199, 0.8527], ["O", 0.1749, 0.3319, 0.9586], ["Sc", 0.1651, 0.4983, 0.9403], ["O", 0.3318, 0.4498, 0.8509], ["O", 0.8903, 0.6702, 0.91], ["O", 0.6588, 0.3328, 0.7359], ["O", 0.5418, 0.4091, 0.9129], ["O", 0.7989, 0.1236, 0.9034], ["O", 0.6833, 0.3231, 0.9607], ["Ca", 0.9505, 0.6186, 0.7701], ["Sc", 0.6219, 0.6645, 0.7689], ["Sc", 0.3079, 0.3414, 0.7099], ["O", 0.5913, 0.7154, 0.8536], ["Sc", 0.0493, 0.244, 0.7677], ["O", 0.1604, 0.105, 0.8444], ["Sc", 0.7318, 0.4845, 0.9355], ["Sc", 0.4136, 0.8552, 0.7695], ["Sc", 0.0068, 0.1872, 0.6648], ["Sc", 0.497, 0.7044, 0.7161], ["Ca", 0.3452, 0.035, 0.9404]]}, "structure_after_r2scan": {"lattice_angstrom": [[9.567, 5.524, 0.0], [-9.567, 5.524, 0.0], [0.0, 0.0, 46.959]], "sites_fractional": [["Ga", 0.9984, 0.5002, 0.597], ["Ga", 0.1685, 0.8356, 0.5996], ["Ga", 0.9969, 0.0041, 0.6001], ["Ga", 0.1613, 0.3324, 0.599], ["Ga", 0.3301, 0.6676, 0.5975], ["Ga", 0.3273, 0.1634, 0.5969], ["Ga", 0.4945, 0.4989, 0.5958], ["Ga", 0.664, 0.8358, 0.5987], ["Ga", 0.4962, 0.9985, 0.5992], ["Ga", 0.6626, 0.3318, 0.5955], ["Ga", 0.8318, 0.6669, 0.5898], ["Ga", 0.83, 0.1682, 0.5991], ["N", 0.164, 0.6686, 0.5841], ["N", 0.3321, 0.9997, 0.5837], ["N", 0.1618, 0.1666, 0.5842], ["N", 0.3277, 0.4992, 0.5838], ["N", 0.4978, 0.8327, 0.584], ["N", 0.4956, 0.3324, 0.5832], ["N", 0.6643, 0.668, 0.5836], ["N", 0.8308, 0.0012, 0.5849], ["N", 0.6632, 0.1648, 0.5841], ["N", 0.8313, 0.4997, 0.5828], ["N", 1.0, 0.8367, 0.5852], ["N", 0.9954, 0.3323, 0.5837], ["Ga", 0.1668, 0.6675, 0.5426], ["Ga", 0.3341, 0.0001, 0.5426], ["Ga", 0.1659, 0.1673, 0.5428], ["Ga", 0.3312, 0.4995, 0.5424], ["Ga", 0.4996, 0.8336, 0.5427], ["Ga", 0.4988, 0.3326, 0.5419], ["Ga", 0.6646, 0.6674, 0.5414], ["Ga", 0.8334, 0.0007, 0.5432], ["Ga", 0.6662, 0.1651, 0.5426], ["Ga", 0.8336, 0.4983, 0.541], ["Ga", 0.0031, 0.8368, 0.5422], ["Ga", 0.9994, 0.3324, 0.5426], ["N", 0.0, 0.5, 0.5286], ["N", 0.1667, 0.8333, 0.5286], ["N", 0.0, 0.0, 0.5286], ["N", 0.1667, 0.3333, 0.5286], ["N", 0.3333, 0.6667, 0.5286], ["N", 0.3333, 0.1667, 0.5286], ["N", 0.5, 0.5, 0.5286], ["N", 0.6667, 0.8333, 0.5286], ["N", 0.5, 0.0, 0.5286], ["N", 0.6667, 0.3333, 0.5286], ["N", 0.8333, 0.6667, 0.5286], ["N", 0.8333, 0.1667, 0.5286], ["Ga", 0.0, 0.5, 0.4869], ["Ga", 0.1667, 0.8333, 0.4869], ["Ga", 0.0, 0.0, 0.4869], ["Ga", 0.1667, 0.3333, 0.4869], ["Ga", 0.3333, 0.6667, 0.4869], ["Ga", 0.3333, 0.1667, 0.4869], ["Ga", 0.5, 0.5, 0.4869], ["Ga", 0.6667, 0.8333, 0.4869], ["Ga", 0.5, 0.0, 0.4869], ["Ga", 0.6667, 0.3333, 0.4869], ["Ga", 0.8333, 0.6667, 0.4869], ["Ga", 0.8333, 0.1667, 0.4869], ["N", 0.1667, 0.6667, 0.4732], ["N", 0.3333, 1.0, 0.4732], ["N", 0.1667, 0.1667, 0.4732], ["N", 0.3333, 0.5, 0.4732], ["N", 0.5, 0.8333, 0.4732], ["N", 0.5, 0.3333, 0.4732], ["N", 0.6667, 0.6667, 0.4732], ["N", 0.8333, 1.0, 0.4732], ["N", 0.6667, 0.1667, 0.4732], ["N", 0.8333, 0.5, 0.4732], ["N", 0.0, 0.8333, 0.4732], ["N", 1.0, 0.3333, 0.4732], ["Ga", 0.1667, 0.6667, 0.4316], ["Ga", 0.3333, 1.0, 0.4316], ["Ga", 0.1667, 0.1667, 0.4316], ["Ga", 0.3333, 0.5, 0.4316], ["Ga", 0.5, 0.8333, 0.4316], ["Ga", 0.5, 0.3333, 0.4316], ["Ga", 0.6667, 0.6667, 0.4316], ["Ga", 0.8333, 1.0, 0.4316], ["Ga", 0.6667, 0.1667, 0.4316], ["Ga", 0.8333, 0.5, 0.4316], ["Ga", 0.0, 0.8333, 0.4316], ["Ga", 1.0, 0.3333, 0.4316], ["N", 0.0, 0.5, 0.4179], ["N", 0.1667, 0.8333, 0.4179], ["N", 0.0, 0.0, 0.4179], ["N", 0.1667, 0.3333, 0.4179], ["N", 0.3333, 0.6667, 0.4179], ["N", 0.3333, 0.1667, 0.4179], ["N", 0.5, 0.5, 0.4179], ["N", 0.6667, 0.8333, 0.4179], ["N", 0.5, 0.0, 0.4179], ["N", 0.6667, 0.3333, 0.4179], ["N", 0.8333, 0.6667, 0.4179], ["N", 0.8333, 0.1667, 0.4179], ["Ga", 0.0, 0.5, 0.3763], ["Ga", 0.1667, 0.8333, 0.3763], ["Ga", 0.0, 0.0, 0.3763], ["Ga", 0.1667, 0.3333, 0.3763], ["Ga", 0.3333, 0.6667, 0.3763], ["Ga", 0.3333, 0.1667, 0.3763], ["Ga", 0.5, 0.5, 0.3763], ["Ga", 0.6667, 0.8333, 0.3763], ["Ga", 0.5, 0.0, 0.3763], ["Ga", 0.6667, 0.3333, 0.3763], ["Ga", 0.8333, 0.6667, 0.3763], ["Ga", 0.8333, 0.1667, 0.3763], ["N", 0.1667, 0.6667, 0.3626], ["N", 0.3333, 1.0, 0.3626], ["N", 0.1667, 0.1667, 0.3626], ["N", 0.3333, 0.5, 0.3626], ["N", 0.5, 0.8333, 0.3626], ["N", 0.5, 0.3333, 0.3626], ["N", 0.6667, 0.6667, 0.3626], ["N", 0.8333, 1.0, 0.3626], ["N", 0.6667, 0.1667, 0.3626], ["N", 0.8333, 0.5, 0.3626], ["N", 0.0, 0.8333, 0.3626], ["N", 1.0, 0.3333, 0.3626], ["H", 0.3333, 1.0, 0.3409], ["H", 0.1667, 0.1667, 0.3409], ["H", 0.3333, 0.5, 0.3409], ["H", 0.5, 0.8333, 0.3409], ["H", 0.6667, 0.6667, 0.3409], ["H", 0.6667, 0.1667, 0.3409], ["H", 0.8333, 0.5, 0.3409], ["H", 0.0, 0.8333, 0.3409], ["H", 1.0, 0.3333, 0.3409], ["Ga", 0.0038, 0.5036, 0.9984], ["Ga", 0.1681, 0.8329, 0.0006], ["Ga", 0.9972, 0.9947, 0.9975], ["Ga", 0.1677, 0.3268, 0.9989], ["Ga", 0.3354, 0.6662, 0.0003], ["Ga", 0.3368, 0.1708, 1.0], ["Ga", 0.5031, 0.4998, 0.0082], ["Ga", 0.6686, 0.8342, 0.9985], ["Ga", 0.5057, 0.9992, 0.9997], ["Ga", 0.6719, 0.3286, 0.0001], ["Ga", 0.8333, 0.6631, 0.0008], ["Ga", 0.8392, 0.1659, 0.9982], ["N", 0.1699, 0.6665, 0.014], ["N", 0.3382, 0.0031, 0.0131], ["N", 0.1648, 0.1612, 0.013], ["N", 0.3328, 0.4953, 0.0139], ["N", 0.502, 0.8309, 0.0136], ["N", 0.5069, 0.334, 0.0146], ["N", 0.6688, 0.6684, 0.0145], ["N", 0.8344, 0.9984, 0.0132], ["N", 0.6727, 0.1648, 0.0139], ["N", 0.8365, 0.4981, 0.0136], ["N", 0.999, 0.8315, 0.0135], ["N", 0.005, 0.3358, 0.0123], ["Ga", 0.1665, 0.6665, 0.0551], ["Ga", 0.3343, 0.0003, 0.0547], ["Ga", 0.1654, 0.1653, 0.0546], ["Ga", 0.3308, 0.4992, 0.0559], ["Ga", 0.5007, 0.8335, 0.0549], ["Ga", 0.5011, 0.3314, 0.0562], ["Ga", 0.6691, 0.6696, 0.0561], ["Ga", 0.8338, 0.0004, 0.0544], ["Ga", 0.6679, 0.1659, 0.0549], ["Ga", 0.8343, 0.4997, 0.0549], ["Ga", 0.0002, 0.8342, 0.0548], ["Ga", 0.0, 0.3337, 0.0542], ["N", 0.0, 0.5, 0.0689], ["N", 0.1667, 0.8333, 0.0689], ["N", 0.0, 0.0, 0.0689], ["N", 0.1667, 0.3333, 0.0689], ["N", 0.3333, 0.6667, 0.0689], ["N", 0.3333, 0.1667, 0.0689], ["N", 0.5, 0.5, 0.0689], ["N", 0.6667, 0.8333, 0.0689], ["N", 0.5, 0.0, 0.0689], ["N", 0.6667, 0.3333, 0.0689], ["N", 0.8333, 0.6667, 0.0689], ["N", 0.8333, 0.1667, 0.0689], ["Ga", 0.0, 0.5, 0.1106], ["Ga", 0.1667, 0.8333, 0.1106], ["Ga", 0.0, 0.0, 0.1106], ["Ga", 0.1667, 0.3333, 0.1106], ["Ga", 0.3333, 0.6667, 0.1106], ["Ga", 0.3333, 0.1667, 0.1106], ["Ga", 0.5, 0.5, 0.1106], ["Ga", 0.6667, 0.8333, 0.1106], ["Ga", 0.5, 0.0, 0.1106], ["Ga", 0.6667, 0.3333, 0.1106], ["Ga", 0.8333, 0.6667, 0.1106], ["Ga", 0.8333, 0.1667, 0.1106], ["N", 0.1667, 0.6667, 0.1242], ["N", 0.3333, 1.0, 0.1242], ["N", 0.1667, 0.1667, 0.1242], ["N", 0.3333, 0.5, 0.1242], ["N", 0.5, 0.8333, 0.1242], ["N", 0.5, 0.3333, 0.1242], ["N", 0.6667, 0.6667, 0.1242], ["N", 0.8333, 1.0, 0.1242], ["N", 0.6667, 0.1667, 0.1242], ["N", 0.8333, 0.5, 0.1242], ["N", 0.0, 0.8333, 0.1242], ["N", 1.0, 0.3333, 0.1242], ["Ga", 0.1667, 0.6667, 0.1659], ["Ga", 0.3333, 1.0, 0.1659], ["Ga", 0.1667, 0.1667, 0.1659], ["Ga", 0.3333, 0.5, 0.1659], ["Ga", 0.5, 0.8333, 0.1659], ["Ga", 0.5, 0.3333, 0.1659], ["Ga", 0.6667, 0.6667, 0.1659], ["Ga", 0.8333, 1.0, 0.1659], ["Ga", 0.6667, 0.1667, 0.1659], ["Ga", 0.8333, 0.5, 0.1659], ["Ga", 0.0, 0.8333, 0.1659], ["Ga", 1.0, 0.3333, 0.1659], ["N", 0.0, 0.5, 0.1796], ["N", 0.1667, 0.8333, 0.1796], ["N", 0.0, 0.0, 0.1796], ["N", 0.1667, 0.3333, 0.1796], ["N", 0.3333, 0.6667, 0.1796], ["N", 0.3333, 0.1667, 0.1796], ["N", 0.5, 0.5, 0.1796], ["N", 0.6667, 0.8333, 0.1796], ["N", 0.5, 0.0, 0.1796], ["N", 0.6667, 0.3333, 0.1796], ["N", 0.8333, 0.6667, 0.1796], ["N", 0.8333, 0.1667, 0.1796], ["Ga", 0.0, 0.5, 0.2212], ["Ga", 0.1667, 0.8333, 0.2212], ["Ga", 0.0, 0.0, 0.2212], ["Ga", 0.1667, 0.3333, 0.2212], ["Ga", 0.3333, 0.6667, 0.2212], ["Ga", 0.3333, 0.1667, 0.2212], ["Ga", 0.5, 0.5, 0.2212], ["Ga", 0.6667, 0.8333, 0.2212], ["Ga", 0.5, 0.0, 0.2212], ["Ga", 0.6667, 0.3333, 0.2212], ["Ga", 0.8333, 0.6667, 0.2212], ["Ga", 0.8333, 0.1667, 0.2212], ["N", 0.1667, 0.6667, 0.2349], ["N", 0.3333, 1.0, 0.2349], ["N", 0.1667, 0.1667, 0.2349], ["N", 0.3333, 0.5, 0.2349], ["N", 0.5, 0.8333, 0.2349], ["N", 0.5, 0.3333, 0.2349], ["N", 0.6667, 0.6667, 0.2349], ["N", 0.8333, 1.0, 0.2349], ["N", 0.6667, 0.1667, 0.2349], ["N", 0.8333, 0.5, 0.2349], ["N", 0.0, 0.8333, 0.2349], ["N", 1.0, 0.3333, 0.2349], ["H", 0.3333, 1.0, 0.2566], ["H", 0.1667, 0.1667, 0.2566], ["H", 0.3333, 0.5, 0.2566], ["H", 0.5, 0.8333, 0.2566], ["H", 0.6667, 0.6667, 0.2566], ["H", 0.6667, 0.1667, 0.2566], ["H", 0.8333, 0.5, 0.2566], ["H", 0.0, 0.8333, 0.2566], ["H", 1.0, 0.3333, 0.2566], ["O", 0.4949, 0.9811, 0.6379], ["Sc", 0.4372, 0.6167, 0.8272], ["O", 0.1671, 0.358, 0.7372], ["Sc", 0.1494, 0.5037, 0.659], ["O", 0.9273, 0.9475, 0.9015], ["O", 0.0637, 0.3396, 0.9098], ["Sc", 0.1706, 0.01, 0.6627], ["Sc", 0.9831, 0.1341, 0.9302], ["O", 0.4823, 0.3337, 0.6931], ["Sc", 0.3269, 0.8428, 0.6652], ["Sc", 0.8288, 0.3327, 0.7178], ["O", 0.9897, 0.6145, 0.8436], ["Sc", 0.6786, 0.1472, 0.9375], ["Sc", 0.0105, 0.6816, 0.7051], ["O", 0.5298, 0.4976, 0.8006], ["Sc", 0.7852, 0.0131, 0.7323], ["O", 0.3036, 0.8891, 0.7981], ["Sc", 0.8249, 0.8015, 0.9356], ["Sc", 0.3943, 0.3268, 0.7721], ["Sc", 0.2166, 0.4929, 0.8787], ["O", 0.3264, 0.1695, 0.6358], ["O", 0.7513, 0.6215, 0.7504], ["O", 0.812, 0.4942, 0.6912], ["Ca", 0.1093, 0.9891, 0.7299], ["O", 0.5097, 0.0363, 0.7487], ["Sc", 0.852, 0.5431, 0.8732], ["O", 0.1928, 0.1595, 0.9104], ["O", 0.1523, 0.1652, 0.6873], ["O", 0.6577, 0.823, 0.6377], ["Sc", 0.5875, 0.2729, 0.8831], ["O", 0.9861, 0.4949, 0.6357], ["Sc", 0.1183, 0.9963, 0.8848], ["O", 0.1685, 0.8377, 0.9624], ["Sc", 0.4914, 0.6551, 0.6576], ["O", 0.8207, 0.0219, 0.689], ["O", 0.673, 0.1867, 0.6875], ["O", 0.2157, 0.2634, 0.7916], ["O", 0.4867, 0.7368, 0.7923], ["O", 0.97, 0.9806, 0.9585], ["O", 0.9826, 0.3495, 0.6846], ["O", 0.7813, 0.3331, 0.8545], ["O", 0.4976, 0.8262, 0.6834], ["O", 0.0493, 0.3635, 0.855], ["O", 0.0248, 0.5295, 0.959], ["O", 0.7688, 0.3838, 0.797], ["Sc", 0.9414, 0.4043, 0.8216], ["Sc", 0.6517, 0.5056, 0.7161], ["Sc", 0.8916, 0.289, 0.8857], ["O", 0.6583, 0.4879, 0.8607], ["Sc", 0.1462, 0.2623, 0.8315], ["O", 0.8532, 0.1663, 0.9592], ["Sc", 0.3172, 0.0582, 0.8256], ["O", 0.8178, 0.1989, 0.7493], ["Ca", 0.8219, 0.8315, 0.6699], ["O", 0.9862, 0.5061, 0.7334], ["O", 0.137, 0.3343, 0.6376], ["O", 0.3328, 0.6945, 0.7392], ["O", 0.0902, 0.5612, 0.7978], ["O", 0.9986, 0.0114, 0.6394], ["O", 0.298, 0.6703, 0.8516], ["O", 0.1676, 0.6607, 0.6866], ["Sc", 0.1838, 0.7221, 0.8252], ["Sc", 0.4954, 0.7243, 0.933], ["O", 0.4856, 0.8378, 0.9021], ["O", 0.0687, 0.7805, 0.7406], ["Sc", 0.0718, 0.7051, 0.9315], ["O", 0.6357, 0.8213, 0.7429], ["O", 0.48, 0.224, 0.7917], ["O", 0.6636, 0.3467, 0.6343], ["O", 0.9565, 0.0455, 0.7501], ["Ca", 0.7012, 0.8924, 0.8818], ["O", 0.1904, 0.882, 0.9066], ["Sc", 0.6446, 0.2173, 0.7703], ["O", 0.3292, 0.1948, 0.7371], ["Sc", 0.4916, 0.3319, 0.6518], ["O", 0.3627, 0.2131, 0.9622], ["O", 0.3364, 0.6413, 0.9617], ["O", 0.8056, 0.6424, 0.9622], ["Sc", 0.6099, 0.377, 0.8218], ["O", 0.6481, 0.7024, 0.9105], ["O", 0.6649, 0.8103, 0.9598], ["Sc", 0.8172, 0.3567, 0.6589], ["O", 0.5224, 0.0034, 0.9611], ["O", 0.4752, 0.5041, 0.7404], ["O", 0.4941, 0.4996, 0.6349], ["O", 0.4779, 0.2086, 0.8469], ["O", 0.3164, 0.519, 0.6897], ["Sc", 0.3308, 0.3173, 0.932], ["O", 0.1774, 0.6281, 0.9068], ["Sc", 0.1713, 0.531, 0.7226], ["Sc", 0.6544, 0.0174, 0.6648], ["Sc", 0.312, 0.8165, 0.8849], ["O", 0.5257, 0.1178, 0.9081], ["O", 0.1857, 0.858, 0.638], ["O", 0.9744, 0.2449, 0.807], ["Sc", 0.4712, 0.1475, 0.7154], ["O", 0.3226, 0.6617, 0.6371], ["O", 0.0167, 0.8535, 0.6873], ["O", 0.8196, 0.1705, 0.6388], ["Sc", 0.5331, 0.5454, 0.8834], ["O", 0.36, 0.5123, 0.9123], ["O", 0.7893, 0.3765, 0.9067], ["O", 0.6192, 0.649, 0.6896], ["O", 0.3266, 0.0023, 0.6883], ["O", 0.2518, 0.9019, 0.8526], ["O", 0.1757, 0.324, 0.9591], ["Sc", 0.1643, 0.488, 0.9404], ["O", 0.3262, 0.4334, 0.8518], ["O", 0.8875, 0.6535, 0.9109], ["O", 0.6487, 0.3234, 0.7363], ["O", 0.537, 0.3943, 0.9127], ["O", 0.799, 0.1084, 0.9045], ["O", 0.6821, 0.3154, 0.9613], ["Ca", 0.9404, 0.6067, 0.7705], ["Sc", 0.6065, 0.6516, 0.7696], ["Sc", 0.2979, 0.3311, 0.7101], ["O", 0.583, 0.7006, 0.8542], ["Sc", 0.0362, 0.233, 0.7682], ["O", 0.1589, 0.094, 0.8445], ["Sc", 0.7272, 0.4727, 0.9353], ["Sc", 0.4095, 0.8432, 0.7693], ["Sc", 0.9984, 0.1782, 0.6653], ["Sc", 0.4873, 0.6946, 0.7162], ["Ca", 0.3458, 0.0247, 0.9402]]}, "definitions": "The barrier for holes is the channel's valence edge less the insulator's, and that for electrons is the insulator's conduction edge less the channel's. By our own rule, the glass's valence edge passes over one filled level for every 20 anions, which in oxides usually puts it 0.2 to 0.7 eV under the highest, and with nitrogen can put it further. Its conduction edge passes over up to as many empty levels that are spread over fewer than ten atoms.", "run_times": ["r²SCAN and HSE06 on the channel's crystal (4 atoms): 11 s on 16 vCPUs (Intel Xeon).", "melt, quench and vibrations of the glass with PET-MAD, 6 runs (108 atoms): 1,963 to 2,852 s each on 4 vCPUs (AMD EPYC).", "r²SCAN relaxation of the glass in the DFT code, 6 runs (108 atoms): 158 to 622 s each on 16 vCPUs (AMD EPYC, Intel Xeon).", "levels of the glass in the DFT code, once with HSE06 and twice with dielectric-dependent PBE0, 6 runs (108 atoms): 505 to 975 s each on 16 vCPUs (AMD EPYC, Intel Xeon).", "melt and quench of the insulator on the channel with PET-MAD, 10 runs (292 atoms): 872 to 2,027 s each on 16 vCPUs (AMD EPYC, Intel Xeon).", "r²SCAN relaxation of the stack in the DFT code, 10 runs (382 atoms): 420 to 1,007 s each on 16 vCPUs (Intel Xeon)."]}